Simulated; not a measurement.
{"defect": "O in place of N", "place": "in the electrode's outer plane at interface 1", "stack": "amorphous ZrO₂ between TiN(001) electrodes with 5.2 more O per nm²", "series": ["The electrode's outermost N site at interface 1, in a stack of amorphous ZrO₂ between TiN(001) electrodes with 5.2 more O per nm², by what takes it", "O in place of N, in a stack of amorphous ZrO₂ between TiN(001) electrodes with 5.2 more O per nm², by its depth"], "model": "The clean cell has 298 atoms and an area of 116 Å², with sides of 10.8 and 10.8 Å. It repeats the electrode and the oxide with no vacuum, so it's a shorted capacitor with two interfaces, whose outer planes of metal are 19.7 Å apart. The electrode is 5 atomic planes of rock-salt TiN(001). It has r²SCAN's lattice. The oxide has 6 O atoms beyond its formula for each interface. So thin a glass lies partly in layers along the electrodes. The learned potential PET-MAD melted the oxide and cooled it over 19 ps to its bulk's density, with springs that kept the electrode whole and the layers from mixing. r²SCAN took the lowest of 3 such stacks, tried 28 local disturbances on it (none of the last round lowered it by over 0.06 eV), and relaxed its atoms and period. It is one model, and a real interface has many structures. A barrier comes from a straight line through the oxide's inner potentials, extended towards the metal, though in a glass they can bend. ", "method": "Plane-wave PAW DFT in our DFT code, with waves that fade out about a cutoff of 510 eV and end at 561, a shifted 2×2×1 k-mesh and 0.2 eV of Gaussian smearing, extrapolated to none. The meta-GGA r²SCAN relaxed all the atoms. The screened hybrid HSE06, the meta-GGA LAK and the GGA PBEsol are single points on its structures. Each functional's last run had a search for lower electronic states, and a free spin unless a note says otherwise. A hybrid gives the oxide the widest gap of these, and is the least suited to the metal. The learned potential PET-MAD relaxed 11 starts at this site. r²SCAN relaxed 1 of the resulting forms. Before r²SCAN's lowest form was chosen, another learned potential relaxed 64 distortions of the best so far, and r²SCAN relaxed 1 of the new forms that it gave. The lattice is the clean stack's. Every formation energy includes r²SCAN's step to a 4×4×1 mesh, which is +0.09 eV. The oxide's band edges are its bulk's in the same functional, lined up by the potential at its inner atoms. A glass's lie in the tails of its bands. The cell is neutral, so any charge on the defect comes from the electrodes, whose Fermi level sets it. Every value is for this cell's 8.6 × 10¹³ defects per cm², with no correction to a lone defect. Inside the oxide that density favours smaller charges, lowers a positive defect's levels and raises a negative one's. No value has vibrations or temperature.", "known_errors": "Against 10 measured barriers for electrons, in stacks with stoichiometric interfaces, HSE06 was 1.34 eV off on average (42% of their size), mostly too low. That failed our check, as it did no better between like cases than predicting no change. Against 8 measured barriers for electrons, in stacks with oxidised interfaces, HSE06 was 0.80 eV off on average (25% of their size), mostly too low. That failed our check, as it did no better between like cases than predicting no change. A defect's shift of the barrier had the measured sign in 9 of 9 cases in HSE06, as a median over sites, though 7 of those medians were under 0.1 eV. No formation energy or size of a shift was checked. Where this model's barriers differ from a real gate's, a defect inside the oxide can take another charge there, and its energy differs by about its charge times that. In r²SCAN, doubling the cell's area (at one k-point) lowered the formation energies of charged defects inside the oxide by 0.07 to 0.21 eV in HfO₂ (four cases, averaging 3.5% of their mean size) and by 0.4 to 0.5 eV in SiO₂ (three, 23%). It moved two in amorphous Al₂O₃ by −0.1 and +0.7 eV, the second of which had rebuilt the small cell's glass, and two at an interface by up to 0.06 eV. A harder search, from other random starts, agreed within 0.02 eV in 22 of 23 sampled cases, and lowered one O vacancy in a glass by 1.4 eV (23%). Both used only PET-MAD. Further starts from another learned potential lowered 5 of 50 cases by over 0.1 eV, by a median of 0.4 eV (19%) and up to 4.8, and the method says whether this case had those. No search annealed, so a lower form can still be missed, above all in a glass.", "conventions": "A formation energy exchanges atoms with O₂ molecules and N₂ molecules. Edges and peaks count from the Fermi level, and the near atoms' places from the defect, with z rising through the oxide from interface 1 to 2. The barrier runs from the Fermi level to the oxide's conduction edge. The bands' shift fades towards a far electrode because the two are shorted. The barrier's shift follows that of the bands back to the nearer interface, and a positive one raises the electrode's effective work function.", "the_site_in_the_clean_stack_in_r²SCAN": [{"atom": "N108", "bonds_angstrom": ["Ti 1.99", "Ti 2.11", "Ti 2.14", "Ti 2.16", "Ti 2.23"], "bader_charge": -1.62}], "formation_energy_eV": {"HSE06": -2.54, "LAK": -2.69, "r²SCAN": -2.62, "PBEsol": -2.54}, "electron_barrier_of_the_clean_interface_eV": {"HSE06": 2.13, "LAK": 1.77, "r²SCAN": 1.78, "PBEsol": 1.55}, "shift_of_that_barrier_eV": {"HSE06": -0.02, "LAK": -0.03, "r²SCAN": -0.03, "PBEsol": -0.03}, "agreement_of_the_functionals": {"formation_energy": "the same sign in all, with a spread of 0.15 eV, or 6% of its mean size", "shift_of_the_barrier": "within 0.02 eV of zero in some, with a spread of 0.01 eV"}, "relaxed_structure": {"r²SCAN": {"bonds_angstrom": {"O299": {"Ti88": 2.0, "Ti118": 2.22, "Ti119": 2.23, "Ti128": 2.24, "Ti110": 2.31}}, "largest_move_of_a_host_atom_angstrom": {"within 5 Å": 0.12, "beyond": 0.04}, "near_atoms_angstrom": {"O299": [0.0, 0.0, 0.0], "Ti88": [0.03, 0.04, -2.0], "Ti118": [0.4, -2.16, 0.32], "Ti119": [-2.18, -0.42, 0.27], "Ti128": [-0.22, 2.12, 0.69], "Ti110": [2.16, 0.42, 0.68], "O167": [0.99, 1.1, 2.0], "N84": [0.4, -2.06, -1.94], "O227": [-1.93, -0.21, 2.1], "N85": [-2.1, -0.39, -1.91], "N80": [2.06, 0.43, -1.95], "N98": [-0.42, 2.09, -1.94], "O252": [0.51, -2.0, 2.13], "N114": [-1.67, -2.45, 0.09], "N127": [-2.45, 1.69, 0.22], "N107": [2.48, -1.68, 0.11], "N120": [1.64, 2.55, 0.04]}}}, "other_minima_without_the_electronic_search": {"r²SCAN": [{"eV_higher": 0.35, "bonded_to": "four Ti"}]}, "electrons": {"HSE06": {"oxide_edges_nearest_the_defect_in_the_clean_stack_eV": {"valence": -2.93, "conduction": 2.13}, "bader_charges": {"O299": -1.38, "Ti88": 2.0, "Ti118": 2.14, "Ti119": 2.12, "Ti128": 2.19, "Ti110": 2.21}, "their_changes_from_the_clean_stack": {"Ti88": 0.0, "Ti118": 0.02, "Ti119": 0.0, "Ti128": 0.02, "Ti110": 0.02}, "spin_on_the_near_atoms_muB": 0.0, "shift_of_the_oxide's_bands_eV_by_distance_from_that_interface": {"4 Å": -0.02, "7 Å": -0.02, "10 Å": -0.02, "13 Å": -0.02, "15 Å": -0.02}}, "LAK": {"oxide_edges_nearest_the_defect_in_the_clean_stack_eV": {"valence": -2.32, "conduction": 1.77}, "bader_charges": {"O299": -1.37, "Ti88": 2.01, "Ti118": 2.14, "Ti119": 2.12, "Ti128": 2.17, "Ti110": 2.19}, "their_changes_from_the_clean_stack": {"Ti88": 0.0, "Ti118": 0.01, "Ti119": 0.0, "Ti128": 0.02, "Ti110": 0.02}, "spin_on_the_near_atoms_muB": 0.0, "shift_of_the_oxide's_bands_eV_by_distance_from_that_interface": {"4 Å": -0.03, "7 Å": -0.03, "10 Å": -0.02, "13 Å": -0.02, "15 Å": -0.02}}, "r²SCAN": {"oxide_edges_nearest_the_defect_in_the_clean_stack_eV": {"valence": -2.21, "conduction": 1.78}, "bader_charges": {"O299": -1.34, "Ti88": 1.95, "Ti118": 2.08, "Ti119": 2.06, "Ti128": 2.12, "Ti110": 2.14}, "their_changes_from_the_clean_stack": {"Ti88": 0.01, "Ti118": 0.01, "Ti119": 0.01, "Ti128": 0.02, "Ti110": 0.02}, "spin_on_the_near_atoms_muB": 0.0, "shift_of_the_oxide's_bands_eV_by_distance_from_that_interface": {"4 Å": -0.03, "7 Å": -0.03, "10 Å": -0.03, "13 Å": -0.02, "15 Å": -0.02}}, "PBEsol": {"oxide_edges_nearest_the_defect_in_the_clean_stack_eV": {"valence": -1.93, "conduction": 1.55}, "bader_charges": {"O299": -1.28, "Ti88": 1.84, "Ti118": 1.97, "Ti119": 1.96, "Ti128": 2.01, "Ti110": 2.03}, "their_changes_from_the_clean_stack": {"Ti88": 0.01, "Ti118": 0.02, "Ti119": 0.01, "Ti128": 0.02, "Ti110": 0.02}, "spin_on_the_near_atoms_muB": 0.0, "shift_of_the_oxide's_bands_eV_by_distance_from_that_interface": {"4 Å": -0.03, "7 Å": -0.03, "10 Å": -0.03, "13 Å": -0.02, "15 Å": -0.02}}}, "in_a_second_code": {"about": "r²SCAN single points in VASP at 600 eV, on the same structures and 2×2×1 mesh, with and without spin, and with its own molecules' energies and our DFT code's step to the denser mesh.", "formation_energy_eV": -2.62, "shift_of_the_barrier_eV": -0.03}, "run_times": ["search of the defect's forms with the learned potential PET-MAD (298 atoms): 320 s on 16 vCPUs (AMD EPYC).", "relaxation with r²SCAN in our DFT code, 3 runs (298 atoms): 122 to 629 s each on 16 vCPUs (AMD EPYC, Intel Xeon).", "single point with r²SCAN in our DFT code, 4 runs (298 atoms): 236 to 865 s each on 32 vCPUs (AMD EPYC, Intel Xeon).", "relaxations with a learned potential, and not DFT (298 atoms): 13 s on one shared H100.", "single point with HSE06 in our DFT code, 2 runs (298 atoms): 178 to 193 s each on one H200.", "single point with LAK in our DFT code, 2 runs (298 atoms): 547 to 771 s each on 32 vCPUs (AMD EPYC).", "single point with PBEsol in our DFT code, 2 runs (298 atoms): 448 to 492 s each on 32 vCPUs (AMD EPYC)."]}